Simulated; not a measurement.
{"formula": "MnScN2", "space_group": "C2/m", "property": "altermagnetism and spin splitting", "method": {"name": "r²SCAN", "program": "dft", "known_error": "Its classing of a given order agreed with a second analysis for all 137 antiferromagnets in our tests, so it is as sure as the calculated order and structure."}, "notes": ["These values belong to the calculated collinear order, which may well not be the real one, and another order would have others.", "In the calculated order, spins are opposed in all of the Mn–Mn pairs at 3.07 Å and in none at 3.20 Å. The real crystal's pattern can be another.", "The remaining notes are on the crystal's structure and ground state.", "r²SCAN can choose the wrong magnetic order, or give one to a crystal that really has none."], "caution": "The crystal's structure or ground state is in some doubt; see the notes after the results.", "structure": {"cell": {"a": 5.249, "b": 3.198, "c": 5.133, "beta": 105.99}, "sites": [["Mn", "2a", 0, 0, 0], ["Sc", "2d", 0, 0.5, 0.5], ["N", "4i", 0.2381, 0, 0.7593]], "relaxed_in": "r²SCAN", "starting_structure": "a calculated one from the Alexandria database"}, "values": {"is_altermagnet": false, "largest_spin_moment_within_a_sphere_μB": 3.19}, "ground_state": {"method": "r²SCAN", "program": "dft", "energy_above_hull_meV_per_atom": 82, "magnetic_order": "antiferromagnetic", "kind_of_order_is_decided_in_this_method": false}, "notes_on_the_results": {"notes": ["It isn't an altermagnet, since a translation takes one spin's atoms to the other's, which makes the two spins' bands the same at every k-point. None of the orders that were searched is one.", "The remaining notes are on the crystal's structure and ground state.", "The crystal's relaxation began in space group R-3m with 4 atoms in the primitive cell, and didn't keep that symmetry.", "The magnetic order is undecided, since the states that were compared may fill their orbitals differently.", "Against the structure on which the magnetic orders were first compared, the lowest one's relaxation strains the crystal by up to 5.2% and shifts atoms by up to 0.08 Å.", "Without a U, the gap in r²SCAN of a compound with moments on an open d shell can be several times too narrow."]}}